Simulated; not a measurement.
{"series": "Crystals of M(NtBu)(NMe2)3 (NtBu is CC(C)(C)[N-2]; NMe2 is C[N-]C)", "what_changes": "the metal M, or the crystal's form", "about": "These values are gathered from the members' own records, and the series may have further members that aren't given here. A pair of members is compared in the methods that have both. The methods disagree on it if two put it in opposite orders, each by more than any stated margin, and it's otherwise too close to tell if one is within that margin. Signs are counted likewise. A percentage is null where the mean size is within the margin. Agreement between methods doesn't show that they're right.", "quantities": [{"quantity": "the static energy of sublimation, in kJ/mol", "methods_and_checks": ["Plane-wave PAW DFT in VASP 6.6.1, at 520 eV, without spin–orbit coupling. rev-vdW-DF2 relaxed the crystal, with its cell and in its starting symmetry unless a mode at Γ proved clearly unstable, and the free molecule. r²SCAN-D4, r²SCAN+rVV10 and, in all but the dearest crystals, PBE0-D4 are single points on those structures. The compound is taken to stay this crystal and to evaporate whole: melting, other crystal forms, the loss of a ligand and decomposition weren't calculated, so a value doesn't show that it can be sublimed. In a check against measurements, rev-vdW-DF2 met our marks for enthalpies and temperatures, but missed our mark for changes between like compounds. They're mostly halides, carbonyls, cyclopentadienyls and β-diketonates, with no amide or alkoxide. Some vibrations, single points and gases' shapes were redone after its first scores. On 69 measured crystals the enthalpy's mean error was 13% in rev-vdW-DF2, 13% in r²SCAN-D4, 19% in r²SCAN+rVV10 and 11% in PBE0-D4, with biases of +8%, +3%, +17% and +3%. Part of that is the measurements', as two of one compound differ by 13% on average, in the 39 that have several. In rev-vdW-DF2 the change between 92 like pairs was off by 14 kJ/mol (81% of its mean size), with the right sign in 40 of the 53 changes of 10 kJ/mol or more. On 29, the kelvins at which a measured pressure is reached were off by 8%, 12%, 8% and 12%, in that order of methods, and the pressures by a mean 1.0, 1.6, 1.0 and 1.7 powers of ten. For the 16 metal-organics, hypothetical packings included, log10 of the calculated pressure over the measured one averaged +1.2, +1.9, +0.1 and +2.4, and 9 M(acac)3's entropies of sublimation were 12 to 20% too high, which r²SCAN+rVV10's high enthalpies offset. Hypothetical packings were off by 24% in 25 enthalpies and 15% in 6 temperatures, in rev-vdW-DF2. The worst temperature, ZrBr4's, was off by -44%."], "members": [{"member": "Nb(NtBu)(NMe2)3 in R-3, COD 7003791", "rev-vdW-DF2": 101.1, "r²SCAN-D4": 91.9, "r²SCAN+rVV10": 105.6, "PBE0-D4": 85.4}, {"member": "Ta(NtBu)(NMe2)3 in R-3, hypothetical, packed as its analogue in COD 7003791", "rev-vdW-DF2": 102.1, "r²SCAN-D4": 91.5, "r²SCAN+rVV10": 106.6, "PBE0-D4": 84.9}], "agreement": {"margin": 2.0, "all methods": {"on_each_member's_sign": {"agree": 2, "disagree": 0}, "on_each_pair's_order": {"agree": 0, "disagree": 0, "too_close_to_tell": 1}}, "r²SCAN-D4 against rev-vdW-DF2": {"on_each_member's_sign": {"agree": 2, "disagree": 0}, "on_each_pair's_order": {"agree": 0, "disagree": 0, "too_close_to_tell": 1}, "mean_difference": -9.9, "mean_absolute_difference_as_percent_of_the_mean_size": 9.7, "mean_absolute_difference_in_changes_between_members_as_percent_of_their_mean_size": null}, "r²SCAN+rVV10 against rev-vdW-DF2": {"on_each_member's_sign": {"agree": 2, "disagree": 0}, "on_each_pair's_order": {"agree": 0, "disagree": 0, "too_close_to_tell": 1}, "mean_difference": 4.5, "mean_absolute_difference_as_percent_of_the_mean_size": 4.4, "mean_absolute_difference_in_changes_between_members_as_percent_of_their_mean_size": null}, "PBE0-D4 against rev-vdW-DF2": {"on_each_member's_sign": {"agree": 2, "disagree": 0}, "on_each_pair's_order": {"agree": 0, "disagree": 0, "too_close_to_tell": 1}, "mean_difference": -16.4, "mean_absolute_difference_as_percent_of_the_mean_size": 16.2, "mean_absolute_difference_in_changes_between_members_as_percent_of_their_mean_size": null}}}, {"quantity": "the temperature at which the crystal's vapour pressure is 133 Pa, in K", "methods_and_checks": ["Plane-wave PAW DFT in VASP 6.6.1, at 520 eV, without spin–orbit coupling. rev-vdW-DF2 relaxed the crystal, with its cell and in its starting symmetry unless a mode at Γ proved clearly unstable, and the free molecule. r²SCAN-D4, r²SCAN+rVV10 and, in all but the dearest crystals, PBE0-D4 are single points on those structures. The compound is taken to stay this crystal and to evaporate whole: melting, other crystal forms, the loss of a ligand and decomposition weren't calculated, so a value doesn't show that it can be sublimed. Every method shares rev-vdW-DF2's harmonic vibrations. The crystal has no thermal expansion or disorder, which overstates the entropy of sublimation and the pressure. The gas is ideal, with one conformer and any mirror image. Above its melting point the real pressure is the liquid's, which is lower. In a check against measurements, rev-vdW-DF2 met our marks for enthalpies and temperatures, but missed our mark for changes between like compounds. They're mostly halides, carbonyls, cyclopentadienyls and β-diketonates, with no amide or alkoxide. Some vibrations, single points and gases' shapes were redone after its first scores. On 69 measured crystals the enthalpy's mean error was 13% in rev-vdW-DF2, 13% in r²SCAN-D4, 19% in r²SCAN+rVV10 and 11% in PBE0-D4, with biases of +8%, +3%, +17% and +3%. Part of that is the measurements', as two of one compound differ by 13% on average, in the 39 that have several. In rev-vdW-DF2 the change between 92 like pairs was off by 14 kJ/mol (81% of its mean size), with the right sign in 40 of the 53 changes of 10 kJ/mol or more. On 29, the kelvins at which a measured pressure is reached were off by 8%, 12%, 8% and 12%, in that order of methods, and the pressures by a mean 1.0, 1.6, 1.0 and 1.7 powers of ten. For the 16 metal-organics, hypothetical packings included, log10 of the calculated pressure over the measured one averaged +1.2, +1.9, +0.1 and +2.4, and 9 M(acac)3's entropies of sublimation were 12 to 20% too high, which r²SCAN+rVV10's high enthalpies offset. Hypothetical packings were off by 24% in 25 enthalpies and 15% in 6 temperatures, in rev-vdW-DF2. The worst temperature, ZrBr4's, was off by -44%."], "members": [{"member": "Nb(NtBu)(NMe2)3 in R-3, COD 7003791", "rev-vdW-DF2": 351.0, "r²SCAN-D4": 317.0, "r²SCAN+rVV10": 368.0, "PBE0-D4": 294.0}, {"member": "Ta(NtBu)(NMe2)3 in R-3, hypothetical, packed as its analogue in COD 7003791", "rev-vdW-DF2": 354.0, "r²SCAN-D4": 315.0, "r²SCAN+rVV10": 370.0, "PBE0-D4": 291.0}], "agreement": {"margin": 5.0, "all methods": {"on_each_member's_sign": {"agree": 2, "disagree": 0}, "on_each_pair's_order": {"agree": 0, "disagree": 0, "too_close_to_tell": 1}}, "r²SCAN-D4 against rev-vdW-DF2": {"on_each_member's_sign": {"agree": 2, "disagree": 0}, "on_each_pair's_order": {"agree": 0, "disagree": 0, "too_close_to_tell": 1}, "mean_difference": -36.5, "mean_absolute_difference_as_percent_of_the_mean_size": 10.4, "mean_absolute_difference_in_changes_between_members_as_percent_of_their_mean_size": null}, "r²SCAN+rVV10 against rev-vdW-DF2": {"on_each_member's_sign": {"agree": 2, "disagree": 0}, "on_each_pair's_order": {"agree": 0, "disagree": 0, "too_close_to_tell": 1}, "mean_difference": 16.5, "mean_absolute_difference_as_percent_of_the_mean_size": 4.7, "mean_absolute_difference_in_changes_between_members_as_percent_of_their_mean_size": null}, "PBE0-D4 against rev-vdW-DF2": {"on_each_member's_sign": {"agree": 2, "disagree": 0}, "on_each_pair's_order": {"agree": 0, "disagree": 0, "too_close_to_tell": 1}, "mean_difference": -60.0, "mean_absolute_difference_as_percent_of_the_mean_size": 17.0, "mean_absolute_difference_in_changes_between_members_as_percent_of_their_mean_size": null}}}]}